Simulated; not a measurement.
{"material": "amorphous As₃₁Si₁₁Se₃₁S₂₇", "family": "infrared chalcogenide glasses", "design": {"base": "As", "second": "Si", "second_percent": 11, "third": "Se", "third_percent": 31, "fourth": "S", "fourth_percent": 27}, "nominal_atomic_percent": {"As": 31.0, "S": 27.0, "Se": 31.0, "Si": 11.0}, "method": "One cell of this glass, which learned potentials quenched from the melt and DFT then relaxed. One cell's values scatter about the glass's. The melts were cooled under a load, which was chosen to bring six trial glasses near their measured densities. So fast a quench leaves more disorder than a real glass has, and the composition may really crystallise or unmix. VASP then calculated the cells in r²SCAN+rVV10 at one k-point, without spin. A cell counts as relaxed if no force is over 0.15 eV/Å. A learned potential proposes how the ions follow a strain or a field, and directions in which it slides are pinned. That can leave one cell's modulus a fifth too high. The moduli are Voigt's averages, an upper bound. Neighbours are counted within 0.4 Å of the sum of their covalent radii but not across four-membered rings, and their means are over the atoms. The mean bond length averages each kind of bond's median. The formation energy is from the elements' crystals and molecules, whose runs had their own cutoff and k-meshes, with no correction. The electrons' responses are plain r²SCAN's. The spectrum is of independent electrons on a finer mesh, with the empty bands raised by HSE06's shift. Tauc's line is fitted where α is 100,000 to 400,000 per cm. The index is at 1550 nm, from that spectrum alone. The index leaves out the defects' absorption, below the Tauc gap or under 0.25 eV in r²SCAN. A nearly gapless cell's index can be a fifth from the others'.", "check_against_measurements": {"summary": "Against measurements on chalcogenide films and glasses, this method's mean error, and its root-mean-square error in a change, were: density 3% low and 4% (32 cases, and 1 with no value); Young's modulus 14% low and 20% (32 cases); index 7% high and 11% (18 cases); dielectric constant κ 4% high and 24% (8 cases, and 2 with no value); Tauc gap 22% low and 29% (27 cases). Over amorphous materials of all sorts, they were 1% high and 2% for 50 bond lengths, and 1% high and 13% for 53 coordination numbers. Between like materials the Tauc gap did no better than predicting no change. There were too few cases to judge dielectric constant κ. No formation energy or thermal conductivity was compared.", "properties": {"density": {"bar": "met", "least_change_taken_as_resolved": "10%"}, "Young's modulus": {"bar": "missed, with an error in a change of 20%, against a bar of 13% and 44% for predicting no change", "least_change_taken_as_resolved": "22%"}, "refractive index": {"bar": "missed, with an error in a change of 11%, against a bar of 3.5% and 22% for predicting no change", "least_change_taken_as_resolved": "13%"}, "mean bond length": {"bar": "missed, with an error in a change of 2.7% among films, against a bar of 2% and 22% for predicting no change", "least_change_taken_as_resolved": "4%"}, "mean coordination number": {"bar": "missed, with an error in a change of 13% (15% among films), against a bar of 10% and 69% for predicting no change", "least_change_taken_as_resolved": "17%"}}, "failed": {"Tauc gap, between like materials": "an error in a change of 29%, against a bar of 9% and 24% for predicting no change"}}, "atoms_in_the_cell": {"As": 32, "S": 28, "Se": 32, "Si": 11}, "density_g_per_cm3": 3.557, "youngs_modulus_gpa": 19.329, "mean_coordination": 2.544, "mean_bond_length_angstrom": 2.327, "formation_energy_ev_per_atom": -0.211, "bulk_modulus_gpa": 14.131, "shear_modulus_gpa": 7.597, "failures": [], "structure_from_the_learned_potential": {"cubic_cell_side_angstrom": 14.227, "positions_angstrom": {"As": [[12.531, 6.373, 10.545], [9.355, 13.14, 10.112], [10.731, 11.714, 0.761], [0.104, 2.058, 13.904], [2.095, 13.437, 12.992], [5.507, 5.163, 1.115], [4.246, 14.187, 11.999], [2.049, 11.501, 6.356], [0.025, 5.57, 2.704], [0.572, 5.953, 13.298], [5.464, 11.094, 5.878], [9.153, 1.755, 5.277], [10.643, 9.22, 11.964], [3.28, 0.211, 9.649], [5.535, 7.641, 6.554], [3.252, 11.565, 14.217], [13.104, 2.284, 1.835], [4.559, 7.337, 12.163], [3.612, 4.686, 4.249], [12.678, 0.559, 9.023], [10.294, 2.257, 7.471], [1.085, 9.288, 11.353], [12.375, 14.035, 4.677], [6.495, 12.138, 9.098], [6.929, 7.157, 8.605], [0.68, 8.726, 7.872], [11.33, 1.443, 11.79], [11.443, 2.118, 4.432], [0.719, 2.701, 8.398], [10.351, 10.813, 4.316], [8.546, 11.084, 13.829], [3.439, 5.091, 11.726]], "S": [[0.528, 12.871, 7.401], [2.361, 4.563, 13.629], [1.136, 11.011, 1.042], [8.35, 5.842, 7.41], [12.216, 10.477, 5.607], [0.383, 8.93, 3.818], [4.064, 12.651, 1.843], [10.948, 0.086, 7.628], [8.168, 3.155, 10.161], [10.4, 13.06, 4.072], [4.875, 3.776, 5.95], [12.094, 3.1, 6.372], [3.533, 9.356, 3.204], [4.727, 9.577, 7.429], [5.56, 5.476, 9.258], [6.977, 13.315, 3.411], [7.422, 14.156, 9.537], [6.872, 13.918, 0.203], [1.914, 1.706, 6.725], [10.633, 7.269, 4.985], [13.262, 9.9, 8.908], [13.329, 5.194, 0.673], [10.05, 8.853, 7.793], [2.026, 6.422, 1.961], [12.811, 12.853, 10.163], [6.134, 2.33, 2.568], [9.013, 8.923, 13.464], [11.023, 4.922, 9.616]], "Se": [[11.256, 9.926, 2.244], [12.663, 0.355, 13.451], [1.977, 0.828, 0.507], [7.363, 8.45, 5.192], [13.321, 7.148, 6.979], [11.611, 7.091, 12.662], [1.494, 12.385, 4.197], [1.604, 7.551, 9.79], [2.378, 6.456, 5.448], [8.633, 4.033, 4.636], [5.46, 5.968, 3.432], [9.375, 1.652, 1.827], [10.468, 3.461, 13.002], [5.157, 12.041, 11.985], [5.377, 7.381, 0.188], [4.847, 1.919, 8.845], [13.552, 0.034, 2.556], [1.454, 1.559, 10.433], [2.222, 4.608, 8.343], [0.582, 3.274, 3.248], [11.991, 10.877, 13.136], [8.24, 11.014, 10.382], [6.999, 10.39, 1.325], [7.454, 11.938, 6.849], [5.339, 3.713, 12.321], [7.951, 5.111, 1.102], [8.224, 6.152, 11.703], [13.873, 4.619, 11.502], [4.035, 12.838, 6.73], [2.077, 11.227, 10.177], [2.68, 8.615, 13.001], [9.559, 14.143, 12.337]], "Si": [[6.773, 4.636, 10.81], [3.498, 2.998, 7.363], [8.018, 3.375, 2.556], [9.058, 7.562, 6.39], [1.666, 10.464, 2.996], [9.62, 4.423, 11.142], [7.345, 0.659, 2.03], [6.152, 12.465, 1.607], [0.102, 11.748, 9.144], [2.157, 7.772, 3.608], [11.632, 8.576, 6.381]]}}, "structure_relaxed_by_dft": {"cubic_cell_side_angstrom": 14.198, "positions_angstrom": {"As": [[12.542, 6.399, 10.485], [9.168, 12.751, 9.999], [10.67, 11.666, 0.716], [0.222, 1.972, 13.818], [2.17, 13.321, 12.974], [5.486, 5.251, 1.108], [4.287, 14.084, 11.896], [2.007, 11.61, 6.462], [14.197, 5.513, 2.73], [0.584, 5.984, 13.327], [5.453, 11.103, 5.83], [9.144, 1.789, 5.314], [10.559, 9.107, 11.972], [3.215, 0.247, 9.587], [5.476, 7.613, 6.561], [3.29, 11.504, 0.168], [13.164, 2.282, 1.747], [4.605, 7.448, 12.131], [3.586, 4.692, 4.249], [12.452, 0.717, 9.342], [10.351, 2.655, 7.355], [1.057, 9.306, 11.255], [12.319, 13.952, 4.518], [6.229, 11.854, 9.222], [6.924, 7.173, 8.597], [0.632, 8.811, 7.791], [11.415, 1.127, 11.804], [11.396, 2.076, 4.322], [0.74, 2.819, 8.449], [10.31, 10.764, 4.271], [8.448, 10.972, 13.803], [3.534, 5.149, 11.724]], "S": [[0.412, 12.98, 7.426], [2.431, 4.638, 13.636], [1.181, 11.038, 1.093], [8.34, 5.861, 7.388], [12.184, 10.498, 5.576], [0.337, 8.929, 3.811], [4.086, 12.645, 2.002], [10.591, 0.469, 8.107], [8.181, 3.038, 10.002], [10.333, 13.009, 3.951], [4.872, 3.772, 5.918], [12.29, 2.959, 6.249], [3.506, 9.322, 3.26], [4.616, 9.551, 7.355], [5.6, 5.451, 9.273], [7.005, 13.422, 3.438], [7.262, 13.848, 9.67], [6.839, 13.829, 0.19], [1.894, 1.775, 6.774], [10.589, 7.298, 4.934], [13.196, 9.947, 8.918], [13.292, 5.109, 0.694], [10.015, 8.881, 7.745], [1.994, 6.405, 1.988], [12.616, 12.834, 10.193], [6.107, 2.401, 2.435], [8.981, 8.805, 13.522], [11.175, 4.839, 9.427]], "Se": [[11.223, 9.883, 2.196], [12.693, 0.245, 13.612], [2.109, 0.783, 0.495], [7.291, 8.445, 5.175], [13.272, 7.168, 6.959], [11.62, 7.0, 12.625], [1.469, 12.384, 4.242], [1.712, 7.652, 9.672], [2.309, 6.429, 5.47], [8.621, 4.054, 4.58], [5.443, 6.002, 3.451], [9.367, 1.695, 1.777], [10.694, 3.251, 12.693], [5.112, 11.877, 11.764], [5.431, 7.497, 0.185], [4.877, 1.906, 8.843], [13.628, 0.005, 2.474], [1.473, 1.636, 10.501], [2.305, 4.644, 8.402], [0.593, 3.218, 3.277], [11.923, 10.825, 13.086], [8.044, 10.621, 10.312], [7.016, 10.385, 1.468], [7.38, 11.898, 6.857], [5.417, 3.72, 12.331], [7.933, 5.216, 1.12], [8.418, 5.977, 11.622], [14.002, 4.721, 11.397], [4.04, 12.876, 6.764], [1.988, 11.353, 10.182], [2.602, 8.564, 12.942], [9.472, 14.06, 12.151]], "Si": [[6.85, 4.548, 10.76], [3.532, 3.012, 7.372], [7.998, 3.419, 2.498], [9.028, 7.584, 6.355], [1.664, 10.444, 3.07], [9.723, 4.26, 10.866], [7.32, 0.712, 1.96], [6.167, 12.471, 1.711], [0.015, 11.826, 9.144], [2.1, 7.758, 3.638], [11.59, 8.595, 6.337]]}}, "run_times": ["melt and quench on a learned NEP in LAMMPS, and an anneal on PET-MAD-S 1.6, 6 runs (97 to 103 atoms): 1,059 to 1,401 s each on 4 vCPUs (AMD EPYC).", "r²SCAN+rVV10 relaxation in VASP, 6 runs (97 to 103 atoms): 317 to 2,532 s each on 16 vCPUs (AMD EPYC).", "r²SCAN response to a field in VASP, 4 runs (97 to 103 atoms): 1,048 to 2,555 s each on 16 vCPUs (AMD EPYC, Intel Xeon).", "r²SCAN+rVV10 force constants in VASP, 4 runs (97 to 103 atoms): 320 to 762 s each on 16 vCPUs (AMD EPYC, Intel Xeon).", "r²SCAN+rVV10 elastic constants in VASP, 6 runs (97 to 103 atoms): 603 to 1,136 s each on 16 vCPUs (AMD EPYC, Intel Xeon).", "HSE06 levels in VASP, 4 runs (97 to 103 atoms): 208 to 248 s each on 16 vCPUs (AMD EPYC, Intel Xeon).", "r²SCAN optical spectrum in VASP, 4 runs (97 to 103 atoms): 401 to 836 s each on 16 vCPUs (AMD EPYC, Intel Xeon)."]}